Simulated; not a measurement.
{"film": "amorphous InGaZnO₄ of low density (5.24 g/cm³)", "defect": "one H in an oxygen vacancy", "method": "Plane-wave PAW DFT in VASP 6.6.1, with the potentials In_d, Ga_d_GW, Zn, O and H, at 450 eV, in a periodic amorphous cell of about 72 metal atoms, made self-consistent at the one k-point (¼, ¼, ¼). Each run begins with a rough one in PBEsol, which in a charged cell gives a BRMIX warning, as it starts from neutral atoms. Every run is a single point at a structure that r²SCAN relaxed in our DFT code, in a cell that a learned potential had quenched. A defect's structure is a minimum from a search about one site. It needn't be the lowest there, nor its charge the stable one. The cell has one defect for about 100 O, and a uniform background cancels any charge. Its O are matched to the perfect film's by the least movement, which also names any vacant site, and a distance from the defect is from the nearest of that site and its H. r²SCAN and LAK are meta-GGAs, and HSE06 is a screened hybrid. A shift is a core electron's binding energy, as XPS sees it, less its element's mean in the perfect cell. An initial-state shift has no hole, and is that of the depth of r²SCAN's 1s level, for the metals too. A shift with the hole comes from the cost in total energy of taking an electron from one atom's O 1s, In 3d, Ga 2p or Zn 2p shell and out of the cell, while the valence electrons relax, without spin, and the atoms and the other core electrons are held. That cost less the 1s level's depth is set against its mean over eight O, or two atoms of that metal, drawn at random from the perfect cell, and the difference is added to the initial-state shift. A defect's cell is aligned with the perfect one on the levels of the half of the atoms that lie furthest from the defect. The atoms described are any hydroxyl's O, the nearest metal to any H on metal and, where electrons are trapped, the nearby metal or pair of metals whose spheres gain most s electrons in r²SCAN. Beside an H, those must also match the metals that hold the electrons in our DFT code. If that leaves no O or no metal, the most changed one is added, which is that within 4 Å whose 1s level the defect moves most, up or down. In, Ga and Zn count as bonded to O within 2.65, 2.35 and 2.5 Å, and to H within 2.45, 2.2 and 2.25, and H to O within 1.3.", "film's_making": "The film is modelled by 8 cubic, periodic and stoichiometric cells of 168 atoms, with no surface and no hydrogen of their own. A learned potential cooled each from a melt, at 10 K/ps from 1,900 to 700 K, in a swollen box that it then released, which left it less dense, with wider voids. r²SCAN relaxed the cells to zero pressure, though a cube keeps a shear stress of about 1 GPa, and aged them: it put a vacancy (neutral, and +2) or a proton at each O, or a hydride beside each metal atom, relaxed, undid that and relaxed again, and kept any form that was over 0.04 eV lower with no O–O or metal–metal bond. A wider search can still find lower ones. A sputtered or ALD film isn't made so, and its structure may differ.", "known_errors": "An initial-state shift can have the wrong sign beside a defect: in our first 450 or so defects, r²SCAN's hole added 0.4 to 1.0 eV at a hydroxyl, and took 0.3 to 1.0 eV from a metal with trapped electrons, 0.2 ± 0.1 from a hydride's metal and 0.1 ± 0.2 from an O beside a vacancy. Beside a charged defect that was alone, with no free carriers, the shifts would be roughly 0.2 eV higher for each positive charge and lower for each negative one, which can be 100% of them, and that isn't added. The few drawn atoms leave the zero of the shifts with a hole unsure by about 0.04 eV, or 8% of a shift of 0.5 eV. In five defects' cells, a cutoff of 600 eV or four k-points moved r²SCAN's shifts by at most 0.01 eV, or 2% of their mean size. Between gases, such shifts were within about 5% of those of PySCF with all electrons, though each metal had only two or three gases. No larger cell was tried, and no second code has repeated a film.", "lab_check": "Against hydroxyls' measured O 1s shifts in eight crystalline hydroxides and oxyhydroxides, r²SCAN's were 14% (0.16 eV) off on average, mostly too small, which passes our bar of 25%. LAK's and HSE06's were 12% off. In amorphous InGaZnO₄, ZnGa₂O₄ and ZnAl₂O₄, seven separations of O 1s from a metal's line, less the same in that metal's own oxide, were 92% (0.23 eV) off in r²SCAN, which misses that bar, though the sources themselves scatter by 0.1 to 0.3 eV. The shifts of metal–metal bonds in GaSe and InSe had the right sign and were 33% too small, but are too few for a test. No shift at a vacancy or a hydride was checked.", "series": "XPS shifts: single H atoms in oxygen vacancies in amorphous InGaZnO₄ of low density (5.24 g/cm³)", "cell": {"name": "cell 2, site 101", "atoms_with_no_defect": "In24 Ga24 Zn24 O96", "side_Å": 13.11, "film's_density_g/cm³": 5.24}, "charge": "−1", "hydrogen_is": "H on metal", "metals_about_the_vacant_site_in_the_perfect_film": "InGa2Zn", "atoms_within_4_Å_of_the_defect_or_described_below,_by_their_numbers_in_this_cell,_xyz_in_Å": "the vacant site: 1.77 0.76 2.41; H 167: 0.00 0.00 0.00; Ga 25: -1.07 -0.36 1.01; Zn 51: 0.46 1.59 2.81; Zn 56: 0.52 -1.25 -1.39; In 13: 2.23 1.42 0.58; O 133: 1.11 0.55 -1.63; Ga 39: 3.22 1.90 3.73; O 104: 1.52 2.34 4.34; O 123: 3.43 0.13 4.25; Ga 32: -0.21 1.80 -1.87; O 136: 3.62 2.57 2.07; O 159: -0.82 0.10 2.78; O 90: -2.58 0.62 0.64; O 96: -1.31 -2.18 1.03; O 113: 1.50 -2.34 -0.16; O 109: -1.35 2.74 -0.72; In 15: 2.39 -1.62 4.42; O 100: -1.00 -2.07 -2.28; O 107: 0.68 -2.25 3.37; O 120: -1.77 1.01 -2.67; O 102: -0.77 3.01 2.32; O 89: 1.32 3.20 -0.07; In 6: 0.42 -3.34 1.39; Zn 63: 0.82 4.27 1.46; Ga 26: -0.98 -1.45 3.78; Zn 71: -2.27 -0.93 -3.08; Zn 62: 2.61 1.19 -2.74; O 163: 3.74 1.32 -1.00", "about_this_form": ["In r²SCAN this form's highest filled level lies over the conduction edge or within 0.3 eV of it, so in a larger cell the band may take its electrons.", "Its H is bonded as at charge +1, and metals nearby trap the two further electrons. Except in Ga-rich films with no In, such forms nearly always lie over their site's form at +1 in HSE06, even with the Fermi level at the conduction edge."], "atoms": [{"line": "O 1s of atom 133", "is": "the most changed O within 4 Å", "neighbours_(and_how_many_O_each_metal_has)": "Ga at 1.84 Å (4 O), Zn at 1.91 Å (4 O), Zn at 1.97 Å (5 O), In at 2.63 Å (4 O); H at 2.05 Å", "from_the_defect_Å": 2.05, "in_the_perfect_film": "Ga at 1.89 Å (4 O), Ga at 1.91 Å (5 O), Zn at 2.04 Å (4 O), In at 2.42 Å (5 O)", "moved_from_there_Å": 1.64, "initial-state_shift_in_r²SCAN_eV": -0.36, "of_which_the_change_from_the_perfect_film_eV": -1.07, "shift_with_the_hole_eV": {"r²SCAN": -0.47, "LAK": -0.52, "HSE06": -0.53}}, {"line": "Ga 2p of atom 25", "is": "the nearest metal to an H on metal", "neighbours": "O at 1.83, 1.84 and 1.85 Å; H at 1.52 Å; nearest metal Ga at 2.97 Å", "from_the_defect_Å": 1.52, "in_the_perfect_film": "O at 1.81, 1.83, 1.87 and 1.89 Å; nearest metal Zn at 2.72 Å", "moved_from_there_Å": 0.26, "initial-state_shift_in_r²SCAN_eV": -0.26, "of_which_the_change_from_the_perfect_film_eV": -0.35, "shift_with_the_hole_eV": {"r²SCAN": -0.45, "LAK": -0.51, "HSE06": -0.49}}, {"line": "In 3d of atom 13", "is": "a metal with a share of the trapped electrons", "neighbours": "O at 2.10, 2.19, 2.34 and 2.63 Å; nearest metal Zn at 2.86 Å", "from_the_defect_Å": 2.0, "in_the_perfect_film": "O at 2.03, 2.08, 2.09, 2.21 and 2.42 Å; nearest metal Ga at 3.11 Å", "moved_from_there_Å": 0.13, "s_electrons_gained_in_r²SCAN": 0.17, "initial-state_shift_in_r²SCAN_eV": -0.25, "of_which_the_change_from_the_perfect_film_eV": -0.22, "shift_with_the_hole_eV": {"r²SCAN": -0.9, "LAK": -0.89, "HSE06": -1.01}}], "other_atoms_within_4_Å": {"columns": "the atom (and its neighbours), its distance from the defect in Å, its initial-state shift in r²SCAN, and the change in that from the perfect film, in eV", "rows": ["Zn 51 (3 O, was 4 O) 1.60 0.37 0.76", "Zn 56 (4 O and 1 H, was 4 O) 1.94 -0.10 -0.37", "Ga 39 (4 O, was 5 O) 2.27 -0.10 0.47", "O 104 (Ga2Zn) 2.50 0.32 0.30", "O 123 (InGaZn) 2.56 -0.07 0.45", "Ga 32 (4 O, was 5 O) 2.60 -0.06 0.03", "O 136 (InGa2) 2.61 0.19 0.23", "O 159 (Ga2Zn) 2.69 -0.10 -0.02", "O 90 (In2GaZn) 2.73 0.12 0.15", "O 96 (InGaZn, was InGaZn2) 2.75 -0.22 -0.53", "O 113 (In2Zn) 2.79 -0.45 -0.18", "O 109 (In2Ga, was In3Ga) 3.14 0.14 0.04", "In 15 (4 O) 3.17 0.34 0.17", "O 100 (GaZn2) 3.24 -0.10 -0.17", "O 107 (In2Ga) 3.35 0.16 -0.14", "O 120 (InGa2Zn, was InGaZn) 3.36 -0.07 0.61", "O 102 (In2Zn2) 3.39 -0.39 -0.09", "O 89 (InZn2, was InGaZn2) 3.46 -1.03 -0.77", "In 6 (6 O) 3.64 -0.31 -0.36", "Zn 63 (5 O) 3.76 -0.56 -0.11", "Ga 26 (4 O) 3.78 -0.03 -0.01", "Zn 71 (4 O) 3.94 0.02 0.19", "Zn 62 (5 O, was 4 O) 3.97 -0.35 -0.28", "O 163 (In2Zn2) 3.98 -0.35 -0.46"]}, "initial-state_shifts_in_r²SCAN_of_the_cell's_95_O": {"mean_change_from_the_perfect_film_of_the_15_within_4_Å_eV": -0.11, "greatest_eV": {"here": 0.96, "at_the_same_sites_in_the_perfect_film": 0.97}, "number_over_+0.8_eV": {"here": 1, "at_the_same_sites_in_the_perfect_film": 1}}, "rough_addition_to_the_shifts_beside_the_defect_if_it_were_alone,_with_no_background_or_free_carriers,_as_a_point_charge_in_the_film's_calculated_static_permittivity_eV": -0.26, "mean_seconds_for_one_hole_on_16_vCPUs,_with_the_last_two_starting_from_r²SCAN's_orbitals": {"the start in PBEsol": 265, "r²SCAN": 449, "LAK": 545, "HSE06": 2681}, "run_times": ["r²SCAN ground state, with core levels and field gradients, in VASP, 2 runs (168 atoms): 926 to 1,088 s each on 16 vCPUs (AMD EPYC).", "single points with a core hole in r²SCAN, then LAK, then HSE06, in VASP, 3 runs (168 atoms): 2,860 to 4,580 s each on 16 vCPUs (AMD EPYC, Intel Xeon).", "LAK ground state, with core levels and field gradients, in VASP (168 atoms): 814 s on 16 vCPUs (AMD EPYC).", "HSE06 ground state, with core levels and field gradients, in VASP (168 atoms): 3,367 s on 16 vCPUs (Intel Xeon)."]}